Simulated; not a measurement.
{"formula": "Hf4AlC2N", "space_group": "P6_3/mmc", "property": "optical response and colour of a metal", "method": {"name": "r²SCAN", "program": "dft", "known_error": "In our tests on 21 metals, its reflectance near 633 nm missed the measured one by 4 percentage points in the median, but by 19 to 28 in copper, TiN and AuAl₂, and in an earlier test by 38 in VN."}, "notes": ["The spectrum is that of independent particles, without local fields or spin–orbit coupling. The free electrons' damping isn't calculated, but taken as 0.1 eV. The transitions between bands are smeared by 0.1 eV, and their lifetimes, which would smooth peaks and dips, are left out.", "A reflectance is a flat surface's at normal incidence, and the colour is that of its mirror reflection in daylight. They and ε are means over polarisations. The film is free-standing and has that mean ε, and the sunlight is AM1.5G. The sphere is far smaller than the wavelength, and a value for a range is a mean over photon energy.", "The lowest plasmon is taken as the first energy at which ε₁ rises through zero with an ε₂ under 2, or under 5 if that zero is sharp. The strongest peak of energy loss can lie far higher. Over 8 eV ε₁ often grazes zero, so the plasmon can be many eV wide, and another zero could have counted. Its energy hasn't been tested against measurement."], "structure": {"cell": {"a": 3.249, "c": 24.906}, "sites": [["Hf", "4e", 0, 0, 0.1572], ["Hf", "4f", "1/3", "2/3", 0.0543], ["Al", "2c", "1/3", "2/3", 0.25], ["C", "4f", "1/3", "2/3", 0.6067], ["N", "2a", 0, 0, 0]], "relaxed_in": "r²SCAN", "starting_structure": "a calculated one, made by putting other elements into a structure from the Materials Project or the Crystallography Open Database and relaxing it with the learned potential PET-OMat"}, "values": {"unscreened_plasma_energy_of_free_electrons_eV": 3.71, "least_unscreened_plasma_energy_over_polarisations_eV": 2.96, "polarisation_of_plasmon_and_onset": "across c", "lowest_plasmon_eV": 18.21, "interband_onset_eV": null, "reflectance_percent": {"450 nm": 48, "550 nm": 48, "633 nm": 48, "650 nm": 48}, "permittivity_at_633_nm": {"ε1": 7.6, "ε2": 19}, "interband_ε2": {"0.5 eV": 49, "0.75 eV": 25, "1 eV": 12, "1.25 eV": 12, "1.5 eV": 13, "2 eV": 18, "3 eV": 13, "5 eV": 8.2}, "colour_CIELAB": {"L*": 75, "a*": -2, "b*": 0, "C*": 2}, "sunlight_absorbed_by_an_opaque_piece_percent": 50, "daylight_through_a_10_nm_film_percent": 24, "width_of_hyperbolic_range_eV": 0.0, "absorption_of_a_small_sphere_in_water_um2_per_um3": {"400 to 700 nm": 14, "700 to 1350 nm": 7.0}, "mean_interband_ε2_from_800_to_2500_nm": 20}, "ground_state": {"method": "r²SCAN", "program": "dft", "energy_above_hull_meV_per_atom": 25, "magnetic_order": "none"}, "notes_on_the_results": {"notes": ["The free electrons' plasma energy is 3.71 eV (4.0 across c and 3.0 along c). The plasmon is given for light polarised across c, where the crystal conducts best. That polarisation's ε₁ first rises through zero at 1.18 eV, but with an ε₂ of 9.8 that is too damped to count as a plasmon. The lowest zero that is sharp, or has little loss, is the plasmon at 18.21 eV.", "Up to 8 eV, the mean ε₂ of the transitions between bands has a local peak of 19 at 2.4 eV. For light polarised across c, the ε₂ of the transitions between bands is already over 1 at 0.3 eV, the lowest energy that is looked at, so no onset is given. A clear window, in which it stays under 1 just above the plasmon, is looked for only where the plasmon lies under 5 eV.", "At 633 nm, depending on the polarisation, it reflects 46% across c and 51% along c, a contrast of 5 points.", "Between 0.5 and 5 eV, a small sphere of it in water absorbs with its most prominent peak at 3.84 eV, where its cross-section for each volume is 44 μm² per μm³ and ε is −0.84 + 7.7i for the polarisation that absorbs most. The sphere's plasmon needs ε₁ near −3.5 and a small ε₂.", "From 7.28 eV to 8 eV, the highest that is looked at, ε₁ is negative for one polarisation and positive for another, and that is the widest of several such stretches. But to count as hyperbolic it has to be larger in size than ε₂ in both, and no such range is 0.05 eV wide. Within that stretch it comes nearest at 7.43 eV, where ε is 0.55 + 6.6i across c and −0.76 + 8.9i along c."]}, "run_times": {"this_property": ["r²SCAN single point with independent-particle optics (16 atoms, 338 k-points, 233 bands, k·p interpolation between the k-points): 3.5 min on 4 vCPUs (AMD EPYC)."]}}